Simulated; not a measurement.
{"formula": "Sr2Cu4GeAs3", "space_group": "P-4m2", "property": "Bader charges", "method": {"name": "r²SCAN, with Bader's analysis of the density", "program": "our DFT code", "known_error": "In our tests on over 100 crystals, our DFT code's and VASP's mean charges of an element differed by 0.01 e in the median, and by about 0.3 e at most, in perchlorates, where our DFT code's match a calculation with all the electrons."}, "notes": ["Sites are numbered by element in the order of the structure's list, and are given only where an element's atoms differ by 0.05 e or more.", "A Bader charge is not an oxidation state: in a salt it's usually smaller, and in an alloy it also counts how the atoms share the space.", "Our own script averages the atoms' charges, and gives any maximum of the density on a bond between two like atoms of a non-metal or metalloid to those atoms.", "Electrons between the atoms, as in an electride, count as an atom's unless the density has a maximum there."], "values": {"mean_charges_e": {"Sr": 1.4, "Cu": 0.01, "Ge": -0.23, "As": -0.88}, "charges_of_unlike_sites_e": {"Cu1": 0.12, "Cu2": 0.12, "Cu3": -0.09, "As1": -0.63, "As2": -1.0}, "mean_basin_volumes_Å3": {"Sr": 17.8, "Cu": 14.7, "Ge": 20.2, "As": 23.5}}, "structure": {"cell": {"a": 4.242, "c": 10.273}, "sites": [["Sr", "2g", 0, 0.5, 0.2433], ["Cu", "1a", 0, 0, 0], ["Cu", "1b", 0.5, 0.5, 0], ["Cu", "2g", 0, 0.5, 0.6299], ["Ge", "1c", 0.5, 0.5, 0.5], ["As", "1d", 0, 0, 0.5], ["As", "2g", 0, 0.5, 0.8689]], "relaxed_in": "r²SCAN", "starting_structure": "a calculated one from the Alexandria database"}, "ground_state": {"method": "r²SCAN", "program": "our DFT code", "energy_above_hull_meV_per_atom": 14, "magnetic_order": "none"}, "run_times": {"this_property": ["Our DFT code, r²SCAN single point with Bader charges (10 atoms, 486 k-points): 50 s on 4 vCPUs (AMD EPYC)."]}}